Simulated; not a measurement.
{"material": "amorphous Al₅₆Si₃₁Ti₁₃ oxide", "family": "silicate glasses and oxynitrides", "design": {"base": "Al", "second": "Si", "second_percent": 31, "third": "Ti", "third_percent": 13, "fourth": null, "fourth_percent": 0, "nitrogen": 0}, "nominal_atomic_percent": {"Al": 20.59, "O": 63.24, "Si": 11.4, "Ti": 4.78}, "method": "One cell of this glass, which learned potentials quenched from the melt and DFT then relaxed. One cell's values scatter about the glass's. Springs kept the hot anions from pairing. So fast a quench leaves more disorder than a real glass has, and the composition may really crystallise or unmix. VASP then calculated the cells in r²SCAN+rVV10 at one k-point, without spin. A cell counts as relaxed if no force is over 0.15 eV/Å. A learned potential proposes how the ions follow a strain or a field, and directions in which it slides are pinned. That can leave one cell's modulus a fifth too high. The moduli are Voigt's averages, an upper bound. Neighbours are counted within 1.32 times the cation's usual distance to its three nearest anions, and their means are over the cations. The mean bond length averages each kind of bond's median. The formation energy is from the elements' crystals and molecules, whose runs had their own cutoff and k-meshes, with no correction. The electrons' responses are plain r²SCAN's. The spectrum is of independent electrons on a finer mesh, with the empty bands raised by HSE06's shift. Tauc's line is fitted where α is 30,000 to 200,000 per cm, and no gap is given where it ends well below the cells' lowest transitions. The index is at 633 nm, from ε∞ in a finite field, with that spectrum's dispersion.", "check_against_measurements": {"summary": "Against measurements on dense films and bulk glasses of oxides and oxynitrides, this method's mean error, and its root-mean-square error in a change, were: density 1% low and 5% (45 cases); Young's modulus 18% low and 21% (29 cases); index 1% high and 3% (34 cases); dielectric constant κ 3% low and 37% (76 cases); Tauc gap 13% low and 23% (31 cases, and 1 with no value). Over amorphous materials of all sorts, they were 1% high and 2% for 50 bond lengths, and 1% high and 13% for 53 coordination numbers. No formation energy or thermal conductivity was compared.", "properties": {"density": {"bar": "met", "least_change_taken_as_resolved": "12%"}, "Young's modulus": {"bar": "missed, with an error in a change of 21% (23% among films), against a bar of 11% and 64% for predicting no change", "least_change_taken_as_resolved": "26%"}, "refractive index": {"bar": "missed, with an error in a change of 4.1% among films, against a bar of 3.5% and 19% for predicting no change", "least_change_taken_as_resolved": "7%"}, "dielectric constant κ": {"bar": "missed, with an error in a change of 37% (45% among films), against a bar of 15% and 90% for predicting no change", "least_change_taken_as_resolved": "57%"}, "Tauc gap": {"bar": "missed, with an error in a change of 23%, against a bar of 9% and 39% for predicting no change", "least_change_taken_as_resolved": "26%"}, "mean bond length": {"bar": "missed, with an error in a change of 2.7% among films, against a bar of 2% and 22% for predicting no change", "least_change_taken_as_resolved": "4%"}, "mean coordination number": {"bar": "missed, with an error in a change of 13% (15% among films), against a bar of 10% and 69% for predicting no change", "least_change_taken_as_resolved": "17%"}}}, "atoms_in_the_cell": {"Al": 20, "O": 62, "Si": 11, "Ti": 5}, "density_g_per_cm3": 2.901, "youngs_modulus_gpa": 91.215, "mean_coordination": 4.444, "mean_bond_length_angstrom": 1.771, "formation_energy_ev_per_atom": -3.105, "static_dielectric_constant": 7.633, "refractive_index": 1.683, "tauc_gap_ev": 4.248, "bulk_modulus_gpa": 59.195, "shear_modulus_gpa": 36.686, "electronic_dielectric_constant": 2.775, "hse06_gap_between_levels_at_gamma_ev": 4.424, "failures": [], "structure_from_the_learned_potential": {"cubic_cell_side_angstrom": 10.607, "positions_angstrom": {"Al": [[3.235, 8.81, 6.221], [6.654, 5.493, 1.615], [1.662, 0.459, 10.48], [9.446, 10.582, 10.167], [1.728, 2.489, 4.895], [0.954, 0.291, 2.399], [6.549, 10.179, 8.758], [4.367, 0.23, 7.258], [2.223, 2.286, 7.646], [5.675, 0.527, 1.295], [10.558, 2.79, 9.352], [8.251, 2.511, 0.932], [3.426, 1.758, 2.45], [4.156, 6.847, 4.514], [8.19, 1.051, 3.323], [5.456, 3.468, 0.322], [1.548, 9.537, 8.267], [4.188, 8.971, 9.792], [4.702, 3.458, 5.573], [9.002, 9.482, 7.78]], "O": [[8.698, 8.995, 10.582], [7.327, 1.081, 1.66], [0.363, 6.424, 1.209], [2.671, 10.291, 7.095], [8.536, 8.614, 4.733], [7.718, 4.323, 4.885], [4.625, 0.31, 2.855], [1.79, 8.091, 7.25], [5.497, 10.104, 10.404], [0.479, 6.98, 3.818], [3.182, 3.416, 3.108], [4.553, 10.243, 5.548], [1.28, 6.047, 9.461], [8.538, 1.969, 4.884], [6.024, 0.87, 7.6], [4.643, 4.546, 9.828], [3.238, 6.079, 3.252], [3.893, 1.777, 8.137], [9.688, 7.877, 7.196], [0.511, 9.092, 5.041], [5.129, 5.13, 4.894], [1.884, 1.263, 3.661], [3.323, 5.678, 7.938], [4.752, 2.085, 1.19], [7.256, 6.731, 0.563], [1.501, 9.223, 2.544], [10.523, 9.851, 8.757], [5.854, 6.351, 8.359], [6.918, 6.208, 3.24], [1.311, 1.529, 9.148], [4.418, 7.484, 6.241], [9.601, 2.719, 7.792], [8.207, 0.102, 8.87], [6.168, 2.445, 9.624], [1.487, 3.743, 8.306], [4.109, 7.264, 10.011], [6.895, 8.953, 1.917], [6.871, 10.537, 4.088], [9.07, 2.513, 2.525], [3.001, 3.106, 5.962], [1.072, 1.609, 6.394], [9.401, 10.542, 6.287], [0.17, 0.059, 0.77], [2.549, 9.689, 9.757], [2.411, 4.848, 1.03], [9.315, 1.856, 10.334], [9.003, 7.684, 2.296], [0.08, 4.026, 10.606], [7.012, 6.756, 5.752], [9.489, 5.133, 2.972], [0.893, 5.68, 6.756], [2.71, 8.07, 4.688], [2.341, 1.003, 1.325], [0.12, 3.324, 4.92], [4.99, 4.814, 1.72], [5.322, 8.081, 3.945], [5.248, 2.036, 4.674], [5.599, 3.489, 7.076], [7.161, 3.907, 0.967], [4.845, 9.282, 8.139], [7.273, 8.85, 7.689], [9.76, 0.066, 3.493]], "Si": [[3.438, 4.82, 2.292], [10.112, 6.529, 2.543], [1.39, 8.348, 3.814], [6.727, 5.538, 4.733], [5.334, 0.463, 4.352], [1.034, 5.279, 0.275], [4.444, 5.943, 9.117], [5.519, 2.357, 8.181], [9.618, 9.765, 4.857], [7.991, 8.081, 1.026], [1.76, 5.318, 8.092]], "Ti": [[0.399, 7.337, 6.279], [7.006, 8.357, 3.634], [6.083, 7.555, 7.115], [9.191, 3.634, 3.987], [9.842, 1.918, 6.287]]}}, "structure_relaxed_by_dft": {"cubic_cell_side_angstrom": 10.598, "positions_angstrom": {"Al": [[3.242, 8.813, 6.223], [6.651, 5.478, 1.615], [1.66, 0.467, 10.479], [9.44, 10.582, 10.165], [1.726, 2.491, 4.889], [0.959, 0.301, 2.402], [6.528, 10.172, 8.748], [4.36, 0.244, 7.252], [2.221, 2.272, 7.634], [5.675, 0.516, 1.292], [10.56, 2.795, 9.335], [8.256, 2.507, 0.924], [3.429, 1.757, 2.46], [4.153, 6.847, 4.519], [8.191, 1.051, 3.314], [5.453, 3.458, 0.33], [1.542, 9.552, 8.26], [4.177, 8.961, 9.784], [4.696, 3.455, 5.569], [8.984, 9.479, 7.79]], "O": [[8.71, 8.987, 10.584], [7.33, 1.075, 1.65], [0.339, 6.439, 1.182], [2.664, 10.306, 7.086], [8.513, 8.588, 4.736], [7.724, 4.317, 4.888], [4.626, 0.297, 2.851], [1.796, 8.099, 7.261], [5.489, 10.094, 10.391], [0.478, 6.97, 3.788], [3.172, 3.418, 3.106], [4.552, 10.237, 5.545], [1.286, 6.047, 9.439], [8.534, 1.966, 4.875], [6.016, 0.875, 7.587], [4.646, 4.53, 9.816], [3.241, 6.085, 3.25], [3.891, 1.783, 8.141], [9.675, 7.874, 7.218], [0.496, 9.061, 5.048], [5.121, 5.12, 4.888], [1.888, 1.257, 3.665], [3.336, 5.654, 7.923], [4.758, 2.079, 1.203], [7.251, 6.712, 0.556], [1.503, 9.227, 2.555], [10.51, 9.862, 8.747], [5.865, 6.346, 8.352], [6.906, 6.196, 3.235], [1.313, 1.523, 9.137], [4.411, 7.474, 6.248], [9.585, 2.726, 7.784], [8.184, 0.101, 8.883], [6.167, 2.433, 9.626], [1.481, 3.732, 8.291], [4.106, 7.252, 9.997], [6.868, 8.944, 1.9], [6.878, 10.536, 4.079], [9.079, 2.503, 2.513], [2.998, 3.087, 5.966], [1.058, 1.602, 6.382], [9.378, 10.523, 6.288], [0.169, 0.07, 0.781], [2.544, 9.69, 9.748], [2.401, 4.857, 1.028], [9.318, 1.857, 10.314], [8.969, 7.682, 2.306], [0.074, 4.031, 10.589], [7.006, 6.737, 5.758], [9.465, 5.127, 2.946], [0.915, 5.678, 6.737], [2.703, 8.064, 4.698], [2.348, 1.013, 1.325], [0.131, 3.331, 4.903], [4.985, 4.803, 1.715], [5.327, 8.074, 3.957], [5.239, 2.039, 4.655], [5.599, 3.488, 7.066], [7.158, 3.894, 0.975], [4.83, 9.283, 8.131], [7.258, 8.856, 7.673], [9.75, 0.054, 3.501]], "Si": [[3.432, 4.822, 2.288], [10.091, 6.525, 2.527], [1.389, 8.334, 3.812], [6.724, 5.526, 4.731], [5.337, 0.46, 4.345], [1.027, 5.29, 0.266], [4.454, 5.931, 9.105], [5.518, 2.363, 8.18], [9.597, 9.741, 4.862], [7.975, 8.071, 1.015], [1.77, 5.304, 8.078]], "Ti": [[0.403, 7.341, 6.307], [7.009, 8.341, 3.614], [6.079, 7.553, 7.106], [9.189, 3.627, 3.977], [9.829, 1.911, 6.289]]}}, "run_times": ["melt and quench on the learned potential PET-MAD-S 1.6 (with VASP's single points, to correct its pressure), 6 runs (98 to 103 atoms): 8,075 to 8,792 s each on 4 vCPUs (AMD EPYC).", "r²SCAN+rVV10 relaxation in VASP, 6 runs (98 to 103 atoms): 408 to 978 s each on 16 vCPUs (AMD EPYC, Intel Xeon).", "r²SCAN response to a field in VASP, 4 runs (98 atoms): 1,452 to 1,638 s each on 16 vCPUs (AMD EPYC).", "r²SCAN+rVV10 force constants in VASP, 4 runs (98 atoms): 586 to 743 s each on 16 vCPUs (AMD EPYC, Intel Xeon).", "r²SCAN+rVV10 elastic constants in VASP, 6 runs (98 to 103 atoms): 704 to 1,119 s each on 16 vCPUs (AMD EPYC, Intel Xeon).", "HSE06 levels in VASP, 4 runs (98 atoms): 145 to 211 s each on 16 vCPUs (AMD EPYC).", "r²SCAN optical spectrum in VASP, 4 runs (98 atoms): 452 to 644 s each on 16 vCPUs (AMD EPYC, Intel Xeon).", "r²SCAN response to a field in VASP (again, by damped steps, as the Born charges had missed their sum rule) (98 atoms): 1,189 s on 16 vCPUs (Intel Xeon)."]}